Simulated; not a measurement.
{"material": "amorphous Ta₅₁Zr₂₆Ti₂₃ oxide", "family": "optical oxide films and glasses", "design": {"base": "Ta", "second": "Ti", "second_percent": 23, "third": "Zr", "third_percent": 26, "fourth": null, "fourth_percent": 0}, "nominal_atomic_percent": {"O": 69.28, "Ta": 15.67, "Ti": 7.07, "Zr": 7.99}, "method": "One cell of this glass, which learned potentials quenched from the melt and DFT then relaxed. One cell's values scatter about the glass's. Springs kept the hot anions from pairing. So fast a quench leaves more disorder than a real glass has, and the composition may really crystallise or unmix. VASP then calculated the cells in r²SCAN+rVV10 at one k-point, without spin. A cell counts as relaxed if no force is over 0.15 eV/Å. A learned potential proposes how the ions follow a strain or a field, and directions in which it slides are pinned. That can leave one cell's modulus a fifth too high. The moduli are Voigt's averages, an upper bound. Neighbours are counted within 1.32 times the cation's usual distance to its three nearest anions, and their means are over the cations. The mean bond length averages each kind of bond's median. The formation energy is from the elements' crystals and molecules, whose runs had their own cutoff and k-meshes, with no correction. The electrons' responses are plain r²SCAN's. The spectrum is of independent electrons on a finer mesh, with the empty bands raised by HSE06's shift. Tauc's line is fitted where α is 30,000 to 200,000 per cm, and no gap is given where it ends well below the cells' lowest transitions. The index is at 633 nm, from ε∞ in a finite field, with that spectrum's dispersion.", "check_against_measurements": {"summary": "Against measurements on dense films and bulk glasses of oxides and oxynitrides, this method's mean error, and its root-mean-square error in a change, were: density 1% low and 5% (45 cases); Young's modulus 18% low and 21% (29 cases); index 1% high and 3% (34 cases); dielectric constant κ 3% low and 37% (76 cases); Tauc gap 13% low and 23% (31 cases, and 1 with no value). Over amorphous materials of all sorts, they were 1% high and 2% for 50 bond lengths, and 1% high and 13% for 53 coordination numbers. No formation energy or thermal conductivity was compared.", "properties": {"density": {"bar": "met", "least_change_taken_as_resolved": "12%"}, "Young's modulus": {"bar": "missed, with an error in a change of 21% (23% among films), against a bar of 11% and 64% for predicting no change", "least_change_taken_as_resolved": "26%"}, "refractive index": {"bar": "missed, with an error in a change of 4.1% among films, against a bar of 3.5% and 19% for predicting no change", "least_change_taken_as_resolved": "7%"}, "dielectric constant κ": {"bar": "missed, with an error in a change of 37% (45% among films), against a bar of 15% and 90% for predicting no change", "least_change_taken_as_resolved": "57%"}, "Tauc gap": {"bar": "missed, with an error in a change of 23%, against a bar of 9% and 39% for predicting no change", "least_change_taken_as_resolved": "26%"}, "mean bond length": {"bar": "missed, with an error in a change of 2.7% among films, against a bar of 2% and 22% for predicting no change", "least_change_taken_as_resolved": "4%"}, "mean coordination number": {"bar": "missed, with an error in a change of 13% (15% among films), against a bar of 10% and 69% for predicting no change", "least_change_taken_as_resolved": "17%"}}}, "atoms_in_the_cell": {"O": 70, "Ta": 16, "Ti": 7, "Zr": 8}, "density_g_per_cm3": 6.384, "youngs_modulus_gpa": 100.05, "mean_coordination": 5.774, "mean_bond_length_angstrom": 1.995, "formation_energy_ev_per_atom": -3.222, "static_dielectric_constant": 20.573, "refractive_index": 2.172, "tauc_gap_ev": 4.56, "bulk_modulus_gpa": 72.573, "shear_modulus_gpa": 39.382, "electronic_dielectric_constant": 4.519, "hse06_gap_between_levels_at_gamma_ev": 4.325, "failures": [], "structure_from_the_learned_potential": {"cubic_cell_side_angstrom": 10.996, "positions_angstrom": {"O": [[9.577, 10.481, 10.774], [4.628, 6.066, 8.652], [8.071, 8.489, 4.599], [8.622, 6.76, 0.559], [5.54, 2.085, 2.213], [2.375, 1.383, 10.015], [2.925, 6.394, 6.73], [10.081, 3.159, 4.994], [7.602, 10.936, 7.843], [7.611, 4.167, 1.279], [1.398, 5.921, 3.363], [0.811, 3.67, 9.331], [2.636, 6.314, 10.54], [2.965, 8.878, 5.448], [1.277, 4.522, 1.067], [0.481, 6.95, 0.692], [5.402, 8.758, 4.581], [0.501, 10.356, 8.065], [0.752, 5.334, 5.83], [9.086, 8.717, 7.529], [6.385, 5.932, 0.171], [3.786, 3.608, 7.827], [8.1, 1.385, 1.101], [7.435, 8.523, 9.964], [5.063, 10.961, 6.034], [8.086, 2.841, 9.83], [5.795, 4.066, 9.848], [6.268, 7.478, 2.551], [4.228, 3.836, 5.492], [9.427, 3.973, 7.423], [4.859, 7.621, 10.943], [6.721, 4.04, 6.954], [3.408, 10.881, 0.907], [8.075, 0.153, 3.672], [2.711, 8.478, 8.453], [10.256, 8.096, 9.838], [1.208, 3.032, 6.795], [9.827, 0.049, 5.908], [5.134, 10.779, 3.226], [3.046, 1.196, 7.562], [5.379, 6.522, 6.24], [4.393, 10.727, 9.061], [2.424, 10.54, 3.251], [1.741, 3.164, 4.208], [10.2, 4.568, 2.661], [0.392, 6.205, 8.332], [5.798, 1.688, 7.992], [8.088, 5.939, 8.937], [6.682, 5.256, 4.355], [9.935, 7.306, 2.665], [3.986, 5.394, 1.455], [3.39, 3.697, 10.535], [2.666, 7.998, 1.983], [3.02, 1.118, 4.939], [8.04, 2.811, 3.72], [10.92, 1.142, 3.555], [5.509, 8.742, 7.621], [0.256, 8.068, 5.133], [5.528, 1.388, 10.678], [9.711, 4.621, 10.782], [2.025, 1.999, 1.74], [10.879, 2.001, 0.24], [0.23, 9.704, 1.921], [9.351, 5.731, 5.008], [8.13, 9.022, 1.703], [1.635, 9.448, 10.592], [3.79, 6.489, 3.987], [6.017, 9.821, 1.094], [9.518, 1.165, 8.65], [8.108, 2.027, 5.98]], "Ta": [[2.921, 2.582, 6.271], [5.741, 10.587, 7.735], [7.768, 4.706, 10.399], [3.943, 10.269, 4.654], [9.32, 1.282, 10.625], [5.551, 6.802, 4.28], [0.282, 4.375, 4.217], [2.276, 6.088, 1.582], [4.586, 5.489, 10.538], [0.19, 4.424, 7.698], [9.272, 1.258, 4.557], [6.593, 7.865, 0.596], [2.029, 9.652, 1.511], [1.595, 2.941, 10.964], [5.125, 0.466, 1.22], [9.624, 7.493, 4.446]], "Ti": [[1.713, 1.421, 3.373], [10.076, 5.667, 1.176], [7.255, 2.653, 2.099], [8.687, 7.682, 8.97], [4.124, 7.476, 7.614], [5.017, 4.728, 6.871], [9.724, 10.471, 7.616]], "Zr": [[2.293, 10.588, 8.906], [9.847, 8.683, 0.839], [4.272, 2.178, 9.294], [7.739, 2.168, 7.903], [1.249, 7.464, 9.617], [2.04, 7.025, 5.109], [6.907, 9.552, 3.244], [8.066, 4.135, 5.344]]}}, "structure_relaxed_by_dft": {"cubic_cell_side_angstrom": 10.973, "positions_angstrom": {"O": [[9.547, 10.467, 10.804], [4.62, 6.034, 8.621], [7.944, 8.334, 4.587], [8.577, 6.737, 0.492], [5.494, 2.153, 2.205], [2.352, 1.385, 9.996], [2.919, 6.409, 6.719], [10.079, 3.119, 4.996], [7.614, 10.918, 7.874], [7.705, 4.185, 1.292], [1.375, 5.918, 3.361], [0.798, 3.662, 9.311], [2.62, 6.324, 10.525], [2.933, 8.902, 5.434], [1.223, 4.537, 1.042], [0.455, 6.944, 0.675], [5.351, 8.747, 4.538], [0.492, 10.276, 8.079], [0.76, 5.337, 5.833], [9.056, 8.675, 7.494], [6.347, 5.89, 0.239], [3.777, 3.623, 7.788], [7.972, 1.348, 1.115], [7.424, 8.542, 9.917], [5.077, 10.949, 6.023], [8.056, 2.834, 9.849], [5.79, 4.079, 9.817], [6.216, 7.448, 2.516], [4.252, 3.828, 5.454], [9.376, 3.929, 7.421], [4.859, 7.6, 10.853], [6.721, 4.017, 6.93], [3.441, 10.89, 0.909], [8.128, 0.057, 3.694], [2.717, 8.464, 8.446], [10.227, 8.129, 9.81], [1.203, 3.034, 6.792], [9.853, 0.048, 5.937], [5.162, 10.808, 3.215], [3.036, 1.204, 7.54], [5.383, 6.516, 6.231], [4.392, 10.729, 9.058], [2.443, 10.536, 3.238], [1.763, 3.164, 4.241], [10.19, 4.495, 2.644], [0.351, 6.201, 8.314], [5.798, 1.692, 7.965], [8.018, 5.926, 8.888], [6.687, 5.224, 4.336], [9.874, 7.247, 2.648], [3.954, 5.378, 1.462], [3.369, 3.706, 10.496], [2.666, 7.984, 1.986], [3.037, 1.127, 4.924], [8.05, 2.745, 3.7], [10.941, 1.134, 3.554], [5.504, 8.737, 7.601], [0.213, 8.056, 5.111], [5.513, 1.429, 10.643], [9.708, 4.638, 10.694], [2.037, 2.025, 1.733], [10.819, 2.031, 0.294], [0.252, 9.677, 1.933], [9.378, 5.655, 4.966], [8.112, 8.959, 1.703], [1.649, 9.44, 10.568], [3.791, 6.475, 4.017], [6.009, 9.782, 1.091], [9.522, 1.167, 8.678], [8.091, 1.988, 5.97]], "Ta": [[2.921, 2.604, 6.236], [5.75, 10.586, 7.731], [7.727, 4.727, 10.376], [3.946, 10.272, 4.636], [9.271, 1.291, 10.641], [5.564, 6.786, 4.269], [0.281, 4.371, 4.218], [2.248, 6.088, 1.576], [4.554, 5.497, 10.519], [0.169, 4.411, 7.687], [9.283, 1.227, 4.564], [6.602, 7.837, 0.58], [2.049, 9.648, 1.495], [1.584, 2.929, 10.947], [5.162, 0.497, 1.218], [9.569, 7.44, 4.432]], "Ti": [[1.741, 1.431, 3.373], [10.057, 5.601, 1.16], [7.219, 2.685, 2.096], [8.659, 7.661, 8.948], [4.135, 7.468, 7.615], [5.032, 4.721, 6.838], [9.707, 10.43, 7.636]], "Zr": [[2.307, 10.57, 8.869], [9.845, 8.662, 0.848], [4.26, 2.184, 9.257], [7.755, 2.18, 7.904], [1.222, 7.468, 9.579], [2.026, 7.043, 5.101], [6.875, 9.522, 3.22], [8.06, 4.078, 5.318]]}}, "run_times": ["melt and quench on the learned potential PET-MAD-S 1.6 (with VASP's single points, to correct its pressure), 6 runs (101 to 104 atoms): 7,155 to 9,514 s each on 4 vCPUs (AMD EPYC).", "r²SCAN+rVV10 relaxation in VASP, 6 runs (101 to 104 atoms): 836 to 4,045 s each on 16 vCPUs (AMD EPYC, Intel Xeon).", "r²SCAN response to a field in VASP, 4 runs (101 atoms): 1,517 to 2,894 s each on 16 vCPUs (AMD EPYC, Intel Xeon).", "r²SCAN+rVV10 force constants in VASP, 4 runs (101 atoms): 440 to 770 s each on 16 vCPUs (AMD EPYC).", "r²SCAN+rVV10 elastic constants in VASP, 6 runs (101 to 104 atoms): 1,084 to 1,925 s each on 16 vCPUs (AMD EPYC, Intel Xeon).", "HSE06 levels in VASP, 4 runs (101 atoms): 216 to 322 s each on 16 vCPUs (AMD EPYC, Intel Xeon).", "r²SCAN optical spectrum in VASP, 4 runs (101 atoms): 733 to 838 s each on 16 vCPUs (AMD EPYC, Intel Xeon)."]}